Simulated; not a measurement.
{"formula": "WOCl4", "space_group": "I4", "property": "the electronic and static permittivities, Born charges and optical vibrations at Γ", "method": {"name": "the dielectric response, starting from the crystal as relaxed in HSEsol", "program": "our DFT code", "run_in": "HSEsol", "by_quantity": ["birefringence: HSEsol, of the electrons alone, at long wavelengths; in size", "refractive index: HSEsol, of the electrons alone, at long wavelengths"], "in_general": "Perturbation theory gives the electronic permittivity and, except in most magnets, the Born charges. Where it can't take the ground state's functional, another stands in. Harmonic vibrations give the ions' part. Against measurements, r²SCAN's electronic permittivity was typically 5% off (HSE06's 2%), at worst 31% high or 66% low, and the top frequency 3%. Across 120 crystals, r²SCAN's static permittivity was typically 4% off below 20, and 21% above. Our DFT code gives the electrons' response and force constants. A repeat uses VASP. Our own scripts take slopes where runs give only forces or Berry phases, impose symmetry and sum rules, find the modes, and apply Gonze and Lee's formulas.", "caveats": ["Our DFT code calculated the response to a field and the vibrations at Γ by perturbation theory in HSEsol, for the relaxed crystal. The force constants come from a coarser k-mesh than usual, and are corrected by the change that r²SCAN shows between the two. The field's k-mesh was a little too coarse. So the response is corrected by two thirds of the change that r²SCAN shows from that mesh to a converged one, since HSE06's electronic permittivity changed by about that share in our tests.", "Those differ slightly, which adds to the error of any difference between the runs, and can by itself fail a check."]}, "values": {"electronic_permittivity": 3.28, "static_permittivity": 4.6, "refractive_index": 1.812, "birefringence": 0.042, "lowest_optical_vibration_at_Γ_in_cm⁻¹": 44, "highest_vibration_at_Γ_without_the_longitudinal_shift_in_cm⁻¹": 865, "highest_vibration_at_Γ_with_the_longitudinal_shift_in_cm⁻¹": 958}, "structure": {"cell": {"a": 8.928, "c": 3.902}, "sites": [["W", "2a", 0, 0, 0], ["O", "2a", 0, 0, 0.4388], ["Cl", "8c", 0.0633, 0.7559, 0.9206]], "relaxed_in": "HSEsol", "starting_structure": "a measured one from the Crystallography Open Database"}, "notes_on_the_results": {"notes": ["Our DFT code calculated the response to a field and the vibrations at Γ by perturbation theory in HSEsol, for the relaxed crystal. The force constants come from a coarser k-mesh than usual, and are corrected by the change that r²SCAN shows between the two. The field's k-mesh was a little too coarse. So the response is corrected by two thirds of the change that r²SCAN shows from that mesh to a converged one, since HSE06's electronic permittivity changed by about that share in our tests. Uncorrected, its mean is 3.25.", "Electronic permittivity ε∞, with the ions held: 3.33 in the plane of a and b and 3.18 along c, with a mean of 3.28. Well below the gap and above the vibrations, the mean gives a refractive index of 1.812, and the birefringence is 0.042, with the lower index for a field along c.", "Born charges in e, as means over directions: W +5.58, O −2.01 (principal values −4.95, −0.55 and −0.55), Cl −0.89 (principal values −1.98, −0.42 and −0.27). For a shift and a field along c they are +6.12, −4.95 and −0.29.", "Static permittivity, with the ions free and the cell held: 4.72 in the plane of a and b and 4.30 along c, with a mean of 4.58. Of the 1.30 that the ions add to the mean, 0.38 comes from the vibration at 373 cm⁻¹ (kinetic energy 77% Cl and 14% W), 0.24 from that at 865 cm⁻¹ (94% O) and 0.24 from that at 135 cm⁻¹ (88% Cl and 10% W). The polar vibrations' mean frequency, weighted by what each adds and taken over inverse squares, is 215 cm⁻¹.", "Optical vibrations at Γ, without the longitudinal shift, in cm⁻¹: 44*, 102, 123* (×2), 135* (×2), 171*, 212, 334, 346* (×2), 373* (×2), 409*, 865*. Those marked * are infrared-active. The lowest one's kinetic energy is 100% Cl, and the highest one's 94% O. With the field that a long polar wave brings, the highest frequency in any direction is 958 cm⁻¹."]}, "run_times": {"this_calculation": ["Our DFT code, HSEsol DFPT Γ-point phonons with their ground state (6 atoms, 81 k-points): 6.3 min on 16 vCPUs (AMD EPYC).", "Our DFT code, r²SCAN DFPT Γ-point phonons with their ground state, 2 runs (6 atoms): 6 s (81 k-points) and 10 s (160 k-points) on 16 vCPUs (AMD EPYC).", "Our DFT code, HSEsol single point (6 atoms, 24 k-points): 9 s on 16 vCPUs (AMD EPYC).", "Our DFT code, HSEsol DFPT permittivity and Born charges with their ground state (6 atoms, 24 k-points): 2.1 min on 16 vCPUs (AMD EPYC).", "Our DFT code, r²SCAN DFPT permittivity and Born charges with their ground state (6 atoms, 24 k-points): 42 s on 4 vCPUs (Intel Xeon).", "Our DFT code, r²SCAN DFPT permittivity and Born charges with their ground state (6 atoms, 160 k-points, further k-points of its own for the field's response): 6 s on 16 vCPUs (AMD EPYC).", "Together these used 2.4 vCPU-hours."]}}